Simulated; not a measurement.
{"formula": "ZnSiAsP", "space_group": "Cc", "property": "Seebeck coefficient against doping and temperature", "of": {"carriers": "electrons"}, "method": {"name": "Boltzmann equation at a constant relaxation time, on HSE06's bands with spin–orbit coupling, as our own script fitted them to its levels and r²SCAN's", "program": "The DFT code and BoltzTraP2 26.3.1", "known_error": "In our only tests with gaps over 1 eV in r²SCAN, on three oxides and TiCoSb, whose gaps reach 2.2 eV, it fell short of all 14 measured coefficients, typically by a third."}, "notes": ["BoltzTraP2 interpolated the bands from 601 k-points that symmetry leaves distinct, and misses further points near the edges by about 2 meV.", "Each mass is that of one parabolic band with as many electrons and the same conductivity or Seebeck coefficient.", "The values without an axis are for grains of all orientations side by side. In so low a symmetry the axes are the conductivity's principal ones, which are found anew at each doping and temperature.", "While one sign of carrier conducts, the coefficient depends on how the relaxation time changes with energy, and not on its length. The second set of values has scattering in proportion to the density of states, which in doped crystals missed measurements by more, nearly always falling short, and sometimes had the wrong sign.", "Doping only moves the Fermi level in the static crystal's bands, which is crude at 10²¹ per cm³. Phonon drag and polarons are left out, and whether the crystal can be so doped or so heated isn't calculated.", "The remaining notes are on the crystal's structure and ground state.", "The gap in r²SCAN is typically 20 to 30% too narrow, by our tests."], "caution": "Some of these results are doubtful; see the notes after them.", "values": {"net_doping_per_cm3": [1e+18, 1e+19, 1e+20, 1e+21], "seebeck_coefficient_microvolt_per_K": {"300 K": [-413, -233, -116, -33], "600 K": [-557, -363, -191, -67], "900 K": [-630, -433, -246, -101]}, "seebeck_coefficient_with_scattering_by_density_of_states_microvolt_per_K": {"300 K": [-324, -141, -44, -11], "600 K": [-440, -248, -100, -28], "900 K": [-520, -324, -152, -46]}, "seebeck_coefficient_by_axis_microvolt_per_K": {"best conducting": {"300 K": [-404, -222, -106, -32], "600 K": [-543, -349, -181, -67], "900 K": [-620, -424, -240, -102]}, "second": {"300 K": [-404, -222, -104, -33], "600 K": [-541, -347, -179, -70], "900 K": [-618, -422, -238, -105]}, "third": {"300 K": [-475, -299, -149, -34], "600 K": [-610, -413, -219, -64], "900 K": [-658, -459, -262, -95]}}, "conductivity_over_relaxation_time_1e18_per_ohm_m_s": {"300 K": [0.08, 0.8, 7.8, 59], "600 K": [0.076, 0.75, 7.3, 58], "900 K": [0.07, 0.7, 6.8, 57]}, "conductivity_over_relaxation_time_by_axis_1e18_per_ohm_m_s": {"best conducting": {"300 K": [0.11, 1.0, 9.0, 63], "600 K": [0.09, 0.88, 8.1, 62], "900 K": [0.078, 0.78, 7.4, 60]}, "second": {"300 K": [0.1, 1.0, 8.6, 58], "600 K": [0.086, 0.85, 7.7, 57], "900 K": [0.074, 0.74, 7.0, 56]}, "third": {"300 K": [0.032, 0.35, 5.8, 57], "600 K": [0.051, 0.53, 6.0, 56], "900 K": [0.057, 0.58, 6.0, 54]}}, "undoped_seebeck_coefficient_microvolt_per_K": {"900 K": -162}, "undoped_seebeck_coefficient_with_scattering_by_density_of_states_microvolt_per_K": {"900 K": -184}, "undoped_seebeck_coefficient_by_axis_microvolt_per_K": {"best conducting": {"900 K": -88}, "second": {"900 K": -232}, "third": {"900 K": -172}}, "undoped_conductivity_over_relaxation_time_1e18_per_ohm_m_s": {"900 K": 9.8e-05}, "undoped_conductivity_over_relaxation_time_by_axis_1e18_per_ohm_m_s": {"best conducting": {"900 K": 0.00011}, "second": {"900 K": 9.8e-05}, "third": {"900 K": 8.8e-05}}, "undoped_carriers_of_each_sign_per_cm3": {"900 K": 810000000000000.0}, "fermi_level_above_the_conduction_band_bottom_eV": {"300 K": [-0.05, 0.02, 0.13, 0.37], "600 K": [-0.18, -0.05, 0.09, 0.36], "900 K": [-0.33, -0.15, 0.04, 0.34]}, "conductivity_mass_in_electron_masses": {"300 K": [0.35, 0.35, 0.36, 0.47], "600 K": [0.37, 0.37, 0.39, 0.48], "900 K": [0.4, 0.4, 0.42, 0.5]}, "seebeck_mass_in_electron_masses": {"300 K": [0.54, 0.59, 0.93, 1.1], "600 K": [0.82, 0.84, 0.95, 1.2], "900 K": [0.96, 0.97, 1.0, 1.2]}, "highest_power_factor_over_relaxation_time_1e10_W_per_m_K2_s": {"300 K": 11, "600 K": 30, "900 K": 58}, "doping_at_that_power_factor_per_cm3": {"300 K": 1e+20, "600 K": 3e+20, "900 K": 1e+21}, "seebeck_coefficient_at_that_power_factor_microvolt_per_K": {"300 K": -103, "600 K": -125, "900 K": -101}, "gap_of_these_bands_eV": 1.78}, "structure": {"cell": {"a": 7.771, "b": 7.766, "c": 6.576, "beta": 125.75}, "sites": [["Zn", "4a", 0, 0.1338, 0], ["Si", "4a", 0.0137, 0.3803, 0.4998], ["As", "4a", 0.1403, 0.1307, 0.7499], ["P", "4a", 0.1256, 0.3842, 0.2502]], "relaxed_in": "r²SCAN", "starting_structure": "a calculated one from the Open Quantum Materials Database"}, "ground_state": {"method": "r²SCAN", "program": "dft", "energy_above_hull_meV_per_atom": 4, "magnetic_order": "none"}, "notes_on_the_results": {"notes": ["The bands are r²SCAN's, corrected by a fit to HSE06's own levels at 59 k-points. Near the edges the fit misses a point that is left out of it by about 4 meV, on average.", "The bands have a gap of 1.78 eV, against a gap of 1.40 eV in r²SCAN with spin–orbit coupling.", "Within 0.3 eV of their bottom, the conduction bands have minima at Γ (one valley) and at a point near k = (0.14, 0.14, 0.43) (4 valleys, 0.09 eV higher). Here k is in the reciprocal axes of the conventional cell. Valleys with a barrier of under 15 meV between them count as one.", "The undoped values hang on the gap, and the coefficient above all on the assumption that electrons and holes have the same relaxation time. At 900 K they hold only for a perfect crystal, since a real one's defects can outnumber so few carriers. At 900 K the coefficient can be tens of μV/K off, since the sums count no state over 18 kT from the Fermi level. At 300 and 600 K the gap is too wide for the sums to give them.", "The highest power factor is sought among the dopings of 10¹⁷ to 10²¹ per cm³ that give the coefficient the carriers' own sign, and leave the Fermi level within 0.5 eV of the gap. At 900 K it is still rising at one of those limits."]}, "run_times": {"this_property": ["r²SCAN+SOC single point with band energies, 8 runs (8 atoms, 60 k-points): from 8 s (bands at 31 k-points) to 28 s (bands at 136 k-points) on 16 vCPUs (AMD EPYC), summing to 2.5 min.", "Gaussian-process model of a hybrid's correction to the bands, 3 runs: 3 s each on 4 vCPUs (AMD EPYC), summing to 9 s.", "HSE06+SOC single point with band energies, 2 runs (8 atoms, 32 k-points, light settings): 1.8 min (bands at 20 k-points) and 2.3 min (bands at 26 k-points) on 16 vCPUs (AMD EPYC).", "BoltzTraP2, band interpolation and Boltzmann transport (8 atoms, 16 bands, 601 irreducible k-points): 39 s on 4 vCPUs (AMD EPYC).", "BoltzTraP2, band interpolation and search for valleys (8 atoms, 16 bands, 601 irreducible k-points): 35 s on 4 vCPUs (AMD EPYC).", "Together these used 1.9 vCPU-hours."]}}